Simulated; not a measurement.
{"material": "Hf0.5Zr0.5O2 with Ba on 3.12% of the cation sites and compensating vacancies on 1.56% of the O sites, as a (111) film at +3% biaxial strain", "wanted": "its permittivity, stiffness and piezoelectric constants", "series": ["Hf0.5Zr0.5O2 with 1 X on cation sites and 1 anion vacancy, in a cell of 32 formula units, as a (111) film at +3% strain: the element X changes", "Hf0.5Zr0.5O2 with 1 Ba on cation sites and 1 anion vacancy, in a cell of 32 formula units, as a (111) film: the strain changes", "Fluorite oxides with 1 Ba on cation sites and 1 anion vacancy, in a cell of 32 formula units, as a (111) film at +3% strain: the host changes"], "method": "Plane-wave PAW DFT in our DFT code, at 0 K, in a neutral periodic cell of 32 formula units, Zr16Hf15BaO63, with a smooth cutoff centred at 570 eV (510 in HSE06). Structures were searched with the learned potential PET-MAD, and relaxed on the forces of r²SCAN+rVV10. The cations are in one fixed quasi-random arrangement. Vacancies and guest anions are on the lowest sites that a search of each stress-free phase found. The search for the tetragonal phase leans against forms in which Hf and Zr lose their eighth bond, so such a form can lie lower. The film is a bulk cell with no surfaces, whose plane is held at this strain from the same composition's stress-free polar phase (positive is tensile). It can stretch and shear out of that plane. The other phases are clamped to that plane, each in the lowest of the orientations that fit it best. One that wasn't found may last in an orientation that fits less well. Values in r²SCAN, PBEsol and LDA are each relaxed again in that functional, on its own lattice. Gaps are between the last filled and the first empty level on four k-points that include Γ, after a search for lower electronic states, and HSE06's are on the r²SCAN+rVV10 structures. Optical permittivities and Born charges are by perturbation theory, on k-points that our DFT code refines. The ions' harmonic response, the stiffness and the Berry phases are by finite differences on the k-point (¼, ¼, ¼).", "definitions": "Permittivities are relative and at fixed strain, stiffnesses are at fixed field, and piezoelectric constants are the proper ones. All are those of one domain, with no part from moving walls, hopping defects or a change of phase. Axes 1, 2 and 3 are x, y and z, which lie along or near each cell's a, b and c. In the polar phase a is the long axis, and c points along the polarisation as counted from the fluorite structure. The tetragonal phase has a cell like the fluorite's, and its fourfold axis is that of its largest shift, which is usually a. d33f is along the normal of the film, with the plane across it clamped. A mean is a third of the trace. Stiffnesses are the slopes of the stress in the strained state, and C13 is that of σ3. The effective polar frequency is that at which one vibration with all the Born charges' strength would give the ions' part of the permittivity. The shifts are means along axis 3, for a field or a strain along it, and linearity is tested only there. Coordinations are Hoppe's effective ones.", "known_errors": ["Mean errors of r²SCAN+rVV10 against measurements at room temperature, with marks that were set beforehand: monoclinic and polar fluorites' static permittivity, 17% on 4 values (mark 25%); bulk yttria-stabilised zirconia's static permittivity, 21% on 4 values (mark 20%) and 44% on 1 change with doping, which misses; doped tetragonal and cubic films' static permittivity, 41% on 6 values (mark 25%), which misses; yttria-stabilised zirconia's optical permittivity, 9% on 1 value (mark 10%).", "For HfO2 and its alloys alone, the sizes were off by these amounts: static permittivity −31 to +145% (8 values).", "For ZrO2 and its alloys alone, the sizes were off by these amounts: static permittivity −11 to +27% (6 values); optical permittivity +9% (1 value).", "Laboratories differ by up to about half on these permittivities. Stiffnesses, piezoelectric constants, strained films and uncompensated vacancies weren't checked against measurements.", "Against denser k-meshes, in one or two doped cells, the semilocal permittivities, stiffnesses and e33 moved by 0.2% at most, and the shears' e by under 2%, but the one k-point splits tetragonal HfO2's two equal principal values by up to 6%.", "In 16 polar cells VASP, along our DFT code's patterns of shifts, differed on average by 2.9% in the ions' part of ε33, 3.7% in e33 and 0.6% in C33.", "In 3 doped hafnias, the standard deviation between two or three quasi-random arrangements was 0 to 2% in the monoclinic phase's mean static permittivity, 1 to 5% in the polar one's, 18 to 39% in the tetragonal one's and 7 to 43% in e33.", "In 5 doped zirconias, the standard deviation between two or three quasi-random arrangements was 0 to 1% in the monoclinic phase's mean static permittivity, 1 to 10% in the polar one's, 2 to 7% in the tetragonal one's and 3 to 32% in e33."], "doubts": ["Some of these results are doubtful; see the notes after them."], "phases": {"polar orthorhombic (Pca2₁)": {"mean_static_permittivity": {"r²SCAN+rVV10": 28.1, "r²SCAN": 30.5, "PBEsol": 29.8, "LDA": 27.3}, "static_permittivity_normal_to_the_film": {"r²SCAN+rVV10": 25.5, "r²SCAN": 27.7, "PBEsol": 27.1, "LDA": 25.3}, "static_permittivity_11_22_33": {"r²SCAN+rVV10": [22.3, 29.5, 32.5], "r²SCAN": [22.3, 31.8, 37.3], "PBEsol": [23.9, 31.8, 33.6], "LDA": [22.8, 29.0, 30.2]}, "mean_optical_permittivity": {"r²SCAN+rVV10": 4.84, "r²SCAN": 4.8, "PBEsol": 5.27, "LDA": 5.29}, "e33_C_per_m2": {"r²SCAN+rVV10": -1.86, "r²SCAN": -2.8, "PBEsol": -1.78, "LDA": -1.54}, "e31_C_per_m2": {"r²SCAN+rVV10": -3.55, "r²SCAN": -5.7, "PBEsol": -3.39, "LDA": -2.15}, "e32_C_per_m2": {"r²SCAN+rVV10": -2.4, "r²SCAN": -3.22, "PBEsol": -2.31, "LDA": -1.94}, "e15_C_per_m2": {"r²SCAN+rVV10": -0.62, "r²SCAN": -0.78, "PBEsol": -0.64, "LDA": -0.41}, "e24_C_per_m2": {"r²SCAN+rVV10": 0.53, "r²SCAN": 0.39, "PBEsol": 0.57, "LDA": 0.7}, "d33f_pm_per_V": {"r²SCAN+rVV10": -0.93, "r²SCAN": -2.45, "PBEsol": -0.53, "LDA": 0.38}, "C11_C22_C33_GPa": {"r²SCAN+rVV10": [213, 333, 339], "r²SCAN": [76, 307, 305], "PBEsol": [210, 321, 325], "LDA": [290, 349, 351]}, "C23_C13_C12_GPa": {"r²SCAN+rVV10": [93, 44, 66], "r²SCAN": [68, -22, 6], "PBEsol": [91, 47, 67], "LDA": [107, 83, 104]}, "C44_C55_C66_GPa": {"r²SCAN+rVV10": [75, 45, 86], "r²SCAN": [71, 17, 76], "PBEsol": [69, 40, 80], "LDA": [75, 57, 92]}, "gap_eV": {"r²SCAN+rVV10": 4.25, "r²SCAN": 4.28, "PBEsol": 3.76, "LDA": 3.75, "HSE06": 5.34}, "lattice_constants_A": {"r²SCAN+rVV10": [5.342, 5.11, 5.138], "r²SCAN": [5.364, 5.123, 5.152], "PBEsol": [5.33, 5.105, 5.13], "LDA": [5.278, 5.066, 5.087]}, "what_explains_them_in_r²SCAN+rVV10": {"angles_deg": [92.1, 92.1, 91.9], "volume_per_cation_site_A3": 34.99, "density_g_per_cm3": 7.833, "by_element": {"Ba": {"coordination": 7.1, "bond_A": 2.617, "bader_charge_e": 1.54, "mean_born_charge_e": 2.82, "shift_against_O_pm_per_MV_per_cm": 0.82, "shift_against_O_pm_per_percent_of_strain": -2.35}, "Hf": {"coordination": 6.4, "bond_A": 2.137, "bader_charge_e": 2.73, "mean_born_charge_e": 5.24, "shift_against_O_pm_per_MV_per_cm": 1.21, "shift_against_O_pm_per_percent_of_strain": -1.36}, "Zr": {"coordination": 6.3, "bond_A": 2.149, "bader_charge_e": 2.68, "mean_born_charge_e": 5.29, "shift_against_O_pm_per_MV_per_cm": 1.23, "shift_against_O_pm_per_percent_of_strain": -1.24}, "O": {"coordination": 3.2, "bond_A": 2.145, "bader_charge_e": -1.36, "mean_born_charge_e": -2.64}}, "mean_stress_in_the_plane_GPa": 8.2, "anions'_mean_polar_shift_A": 0.249, "vacancies'_and_guest_anions'_sites": [{"what": "anion vacancy", "bonded_sites": ["Ba", "Hf", "Zr"], "nearest_dopant_A": 2.0}], "effective_polar_frequency_per_cm": 265, "ions'_part_of_the_permittivity_33": {"linear": 27.6, "between fields of ±1 MV/cm": 27.7}, "with_the_ions_clamped": {"e33_C_per_m2": 0.57, "C33_GPa": 402}, "ions'_part_of_e33_C_per_m2": {"linear": -2.43, "between strains of ±0.5%": -2.44}}}, "tetragonal (P4₂/nmc)": {"orientation": "It has its fourfold axis at about 55° to the film's normal.", "mean_static_permittivity": {"r²SCAN+rVV10": 30.0, "r²SCAN": 29.2, "PBEsol": 31.2, "LDA": 28.0}, "static_permittivity_normal_to_the_film": {"r²SCAN+rVV10": 24.6, "r²SCAN": 25.0, "PBEsol": 25.9, "LDA": 24.5}, "static_permittivity's_principal_values": {"r²SCAN+rVV10": [24.3, 26.6, 39.1], "r²SCAN": [24.6, 26.9, 35.9], "PBEsol": [25.6, 28.3, 39.8], "LDA": [23.4, 28.5, 31.9]}, "mean_optical_permittivity": {"r²SCAN+rVV10": 4.86, "r²SCAN": 4.83, "PBEsol": 5.28, "LDA": 5.29}, "gap_eV": {"r²SCAN+rVV10": 4.25, "r²SCAN": 4.29, "PBEsol": 3.75, "LDA": 3.61, "HSE06": 5.4}, "lattice_constants_A": {"r²SCAN+rVV10": [5.183, 5.154, 5.213], "r²SCAN": [5.193, 5.167, 5.234], "PBEsol": [5.173, 5.147, 5.204], "LDA": [5.121, 5.11, 5.144]}, "share_of_Hf_and_Zr_with_eight_bonds_of_those_that_vacancies_allow": {"r²SCAN+rVV10": 0.07, "r²SCAN": 0.07, "PBEsol": 0.07, "LDA": 0.22}, "what_explains_them_in_r²SCAN+rVV10": {"angles_deg": [90.8, 93.1, 93.3], "volume_per_cation_site_A3": 34.7, "density_g_per_cm3": 7.9, "by_element": {"Ba": {"coordination": 8.3, "bond_A": 2.663, "bader_charge_e": 1.55, "mean_born_charge_e": 2.79, "shift_against_O_pm_per_MV_per_cm": 0.6}, "Hf": {"coordination": 6.3, "bond_A": 2.13, "bader_charge_e": 2.72, "mean_born_charge_e": 5.23, "shift_against_O_pm_per_MV_per_cm": 0.73}, "Zr": {"coordination": 6.6, "bond_A": 2.156, "bader_charge_e": 2.69, "mean_born_charge_e": 5.31, "shift_against_O_pm_per_MV_per_cm": 0.91}, "O": {"coordination": 3.3, "bond_A": 2.147, "bader_charge_e": -1.36, "mean_born_charge_e": -2.64}}, "mean_stress_in_the_plane_GPa": 5.9, "anions'_mean_tetragonal_shift_along_a_b_c_A": [0.09, 0.03, 0.24], "vacancies'_and_guest_anions'_sites": [{"what": "anion vacancy", "bonded_sites": ["Ba", "Hf", "Hf", "Hf"], "nearest_dopant_A": 2.1}], "effective_polar_frequency_per_cm": 255, "ions'_part_of_the_permittivity_33": {"linear": 20.5, "between fields of ±1 MV/cm": 20.5}}}, "monoclinic (P2₁/c)": {"orientation": "It has its long axis (when stress-free) at about 55° to the film's normal, its twofold axis at about 55° to the film's normal and the normal within its obtuse angle.", "mean_static_permittivity": {"r²SCAN+rVV10": 20.1, "r²SCAN": 20.6, "PBEsol": 21.1, "LDA": 19.9}, "static_permittivity_normal_to_the_film": {"r²SCAN+rVV10": 20.7, "r²SCAN": 21.1, "PBEsol": 21.6, "LDA": 20.4}, "static_permittivity's_principal_values": {"r²SCAN+rVV10": [16.6, 21.1, 22.6], "r²SCAN": [16.8, 21.6, 23.4], "PBEsol": [17.2, 22.2, 23.9], "LDA": [16.5, 21.0, 22.3]}, "mean_optical_permittivity": {"r²SCAN+rVV10": 4.83, "r²SCAN": 4.8, "PBEsol": 5.25, "LDA": 5.26}, "gap_eV": {"r²SCAN+rVV10": 4.31, "r²SCAN": 4.35, "PBEsol": 3.8, "LDA": 3.79, "HSE06": 5.4}, "lattice_constants_A": {"r²SCAN+rVV10": [5.167, 5.352, 4.993], "r²SCAN": [5.189, 5.361, 5.007], "PBEsol": [5.159, 5.348, 4.983], "LDA": [5.109, 5.311, 4.941]}, "what_explains_them_in_r²SCAN+rVV10": {"angles_deg": [91.0, 96.0, 91.2], "volume_per_cation_site_A3": 34.31, "density_g_per_cm3": 7.989, "by_element": {"Ba": {"coordination": 6.2, "bond_A": 2.582, "bader_charge_e": 1.53, "mean_born_charge_e": 2.88, "shift_against_O_pm_per_MV_per_cm": 0.66}, "Hf": {"coordination": 6.6, "bond_A": 2.127, "bader_charge_e": 2.72, "mean_born_charge_e": 5.19, "shift_against_O_pm_per_MV_per_cm": 0.57}, "Zr": {"coordination": 6.6, "bond_A": 2.141, "bader_charge_e": 2.67, "mean_born_charge_e": 5.25, "shift_against_O_pm_per_MV_per_cm": 0.63}, "O": {"coordination": 3.3, "bond_A": 2.134, "bader_charge_e": -1.35, "mean_born_charge_e": -2.61}}, "mean_stress_in_the_plane_GPa": 0.7, "vacancies'_and_guest_anions'_sites": [{"what": "anion vacancy", "bonded_sites": ["Ba", "Hf", "Zr"], "nearest_dopant_A": 2.1}], "effective_polar_frequency_per_cm": 329, "ions'_part_of_the_permittivity_33": {"linear": 16.3, "between fields of ±1 MV/cm": 16.3}}}}, "changes": {"from": "Hf0.5Zr0.5O2 with Ba on 3.12% of the cation sites and compensating vacancies on 1.56% of the O sites, as a (111) film at 0% biaxial strain", "the polar phase's static permittivity normal to the film": {"r²SCAN+rVV10": 2.2, "r²SCAN": 3.6, "PBEsol": 2.4, "LDA": 2.2, "methods_agree_on_the_sign": "yes"}, "the polar phase's e33, in C/m²": {"r²SCAN+rVV10": -0.31, "r²SCAN": -1.43, "PBEsol": -0.32, "LDA": 0.15, "methods_agree_on_the_sign": "no"}, "the polar phase's d33 with its plane clamped, in pm/V": {"r²SCAN+rVV10": 1.73, "r²SCAN": 0.52, "PBEsol": 2.06, "LDA": 2.64, "methods_agree_on_the_sign": "yes"}, "the tetragonal phase's static permittivity normal to the film, with its fourfold axis at about 55° to the film's normal": {"r²SCAN+rVV10": -6.9, "r²SCAN": -5.6, "PBEsol": -7.4, "LDA": -6.4, "methods_agree_on_the_sign": "yes", "note": "In at least one method the other case's tetragonal cell is far from its pure phase."}}, "r²SCAN+rVV10_structure_of_the_polar_phase": {"cell_A": [[10.681, -0.172, -0.214], [-0.18, 10.216, -0.214], [-0.18, -0.172, 10.273]], "fractional_positions": {"Ba": "0.0103 0.0265 0.0151", "Hf": "0.9800 0.9862 0.5005; 0.0156 0.7516 0.2440; 0.9793 0.4958 0.5043; 0.0165 0.2602 0.7375; 0.7332 0.7579 0.5019; 0.7296 0.2537 0.5008; 0.5173 0.7539 0.7469; 0.5139 0.7534 0.2453; 0.4880 0.4916 0.9983; 0.4816 0.4890 0.4967; 0.5131 0.2548 0.7452; 0.2648 0.9911 0.2549; 0.2399 0.7526 0.0001; 0.2309 0.7576 0.5012; 0.2511 0.2630 0.9876", "Zr": "0.0120 0.7590 0.7527; 0.9813 0.4831 0.9963; 0.0033 0.2677 0.2686; 0.7678 0.9932 0.7512; 0.7619 0.9928 0.2551; 0.7429 0.7612 0.0024; 0.7628 0.4936 0.7513; 0.7643 0.4980 0.2490; 0.7274 0.2570 0.0008; 0.4892 0.9835 0.9982; 0.4817 0.9851 0.5020; 0.5096 0.2561 0.2490; 0.2648 0.9870 0.7552; 0.2681 0.4990 0.7441; 0.2626 0.4933 0.2456; 0.2355 0.2516 0.4986", "O": "0.8602 0.8572 0.8708; 0.8855 0.8585 0.6257; 0.8541 0.8609 0.3819; 0.8807 0.8462 0.1370; 0.9326 0.5929 0.8289; 0.8192 0.5957 0.5751; 0.9314 0.5944 0.3312; 0.8188 0.5894 0.0742; 0.8538 0.3585 0.8750; 0.8862 0.3607 0.6242; 0.8568 0.3584 0.3767; 0.8896 0.3574 0.1274; 0.9226 0.1066 0.7986; 0.8130 0.0897 0.5601; 0.9327 0.0916 0.3216; 0.7989 0.1051 0.0879; 0.6129 0.8901 0.8758; 0.6343 0.8892 0.6244; 0.6056 0.8878 0.3756; 0.6358 0.8914 0.1245; 0.6805 0.6556 0.8224; 0.5700 0.6535 0.5742; 0.6793 0.6565 0.3243; 0.5724 0.6558 0.0765; 0.6070 0.3916 0.8739; 0.6355 0.3887 0.6248; 0.6075 0.3915 0.3771; 0.6347 0.3923 0.1247; 0.6721 0.1535 0.8246; 0.5675 0.1544 0.5754; 0.6738 0.1566 0.3255; 0.5533 0.1584 0.0743; 0.3667 0.8531 0.8764; 0.3846 0.8568 0.6281; 0.3554 0.8569 0.3771; 0.3918 0.8624 0.1269; 0.4351 0.5962 0.8283; 0.3209 0.5959 0.5745; 0.4303 0.5922 0.3239; 0.3219 0.5899 0.0747; 0.3635 0.3609 0.8660; 0.3893 0.3579 0.6189; 0.3544 0.3594 0.3685; 0.3896 0.3609 0.1183; 0.4249 0.0983 0.8322; 0.3171 0.0927 0.5773; 0.4267 0.0947 0.3291; 0.2875 0.0934 0.0779; 0.1285 0.8776 0.8714; 0.1323 0.8950 0.6226; 0.1056 0.8870 0.3774; 0.1511 0.8647 0.1380; 0.1802 0.6460 0.8292; 0.0726 0.6557 0.5803; 0.1817 0.6503 0.3301; 0.0778 0.6359 0.0846; 0.1124 0.3844 0.8792; 0.1381 0.3905 0.6241; 0.1073 0.3974 0.3803; 0.1348 0.3461 0.1255; 0.1730 0.1495 0.8290; 0.0675 0.1591 0.5670; 0.1722 0.1521 0.3205"}}, "notes_on_the_results": {"doubts": ["The methods disagree widely on the polar phase's e33, in C/m²: from -2.8 to -1.54.", "In every method the tetragonal cell has distorted with the cell's own period, and only 7 to 22% of the Hf and Zr that could have eight bonds keep them. That can halve its permittivity."]}, "run_times": ["one phase's search with PET-MAD, and its r²SCAN+rVV10 relaxations in our DFT code, 3 runs (95 atoms): 437 to 1,236 s each on 4 vCPUs (AMD EPYC).", "one phase's search with PET-MAD, and its r²SCAN+rVV10 relaxations in our DFT code, 3 runs (95 atoms): 582 to 2,456 s each on 8 vCPUs (AMD EPYC).", "one phase's r²SCAN+rVV10 relaxations in our DFT code as a clamped film, with starts and steps from PET-MAD, 3 runs (95 atoms): 148 to 257 s each on 8 vCPUs (AMD EPYC, Intel Xeon).", "r²SCAN+rVV10 relaxations and responses to fields and strains, for 3 phases, in our DFT code (95 atoms): 9,510 s on 16 vCPUs (Intel Xeon).", "the phases relaxed again in r²SCAN, in our DFT code, with steps from PET-MAD (95 atoms): 205 s on 8 vCPUs (AMD EPYC).", "r²SCAN relaxations and responses to fields and strains, for 3 phases, in our DFT code (95 atoms): 2,155 s on 16 vCPUs (AMD EPYC).", "the phases relaxed again in PBEsol, in our DFT code, with steps from PET-MAD (95 atoms): 243 s on 8 vCPUs (Intel Xeon).", "PBEsol relaxations and responses to fields and strains, for 3 phases, in our DFT code (95 atoms): 1,505 s on 16 vCPUs (Intel Xeon).", "the phases relaxed again in LDA, in our DFT code, with steps from PET-MAD (95 atoms): 614 s on 8 vCPUs (Intel Xeon).", "LDA relaxations and responses to fields and strains, for 3 phases, in our DFT code (95 atoms): 917 s on 16 vCPUs (AMD EPYC).", "HSE06 single points in our DFT code, with a search for lower electronic states (95 atoms): 32 s on one H100."]}